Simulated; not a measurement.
{"formula": "BaSrMgAs2", "space_group": "Cmc2_1", "property": "refractive index and optical absorption", "method": {"name": "r²SCAN+rVV10 by independent particles, moved to HSE06's gap, without excitons, local fields, phonons or spin–orbit coupling", "program": "dft", "known_error": "In our tests on 54 crystals with direct gaps over 1.2 eV, it missed the refractive index measured below the gap by 3% on average, while Abbe numbers were about a quarter too high, and absorption near the edge was often only half the measured."}, "notes": ["The onsets share the error of HSE06's gap. In our tests on 150 semiconductors to which it gave 1 to 4 eV, HSE06 missed the measured gap by 0.3 eV on average, and was up to about 1 eV too narrow in ionic ones.", "Coordinates of k are in the reciprocal axes of the conventional cell.", "The remaining notes are on the crystal's structure and ground state.", "The gap in r²SCAN+rVV10 is typically 20 to 30% too narrow, by our tests."], "caution": "Some of these results are doubtful; see the notes after them.", "values": {"refractive_index_at_long_wavelengths": 2.79, "electronic_permittivity": 7.79, "refractive_index_at_589_nm": 3.33, "refractive_index_at_589_nm_by_polarisation": {"along a": 3.29, "along b": 3.37, "along c": 3.33}, "birefringence_at_long_wavelengths": 0.018, "birefringence_at_589_nm": 0.08, "abbe_number": null, "onset_of_direct_absorption_at_1_per_μm_eV": 1.82, "onset_above_band_gap_eV": 0.32, "onset_of_direct_absorption_at_10_per_μm_eV": 2.47, "direct_absorption_at_589_nm_per_μm": 3.0, "efficiency_of_an_ideal_solar_cell_0.5_μm_thick_by_direct_absorption_percent": 21.2}, "structure": {"cell": {"a": 4.53, "b": 17.522, "c": 7.593}, "sites": [["Ba", "4a", 0, 0.2026, 0], ["Sr", "4a", 0, 0.0322, 0.3169], ["Mg", "4a", 0, 0.4079, 0.1643], ["As", "4a", 0, 0.1644, 0.5801], ["As", "4a", 0, 0.4435, 0.522]], "relaxed_in": "r²SCAN+rVV10", "starting_structure": "a calculated one, made by putting other elements into a structure from the Materials Project or the Crystallography Open Database and relaxing it with the learned potential PET-OMat"}, "ground_state": {"method": "r²SCAN+rVV10", "program": "dft", "energy_above_hull_meV_per_atom": 0, "magnetic_order": "none"}, "notes_on_the_results": {"notes": ["Every transition is moved up by 0.27 eV, which makes the least direct gap 1.71 eV, as in HSE06. The band gap in HSE06 is 1.51 eV, and without phonons nothing is absorbed between the two.", "The transition across r²SCAN+rVV10's least direct gap, at the zone-boundary point k = (0, 1, 0), is weak: its Kane energy 2|p|²/m is 0.19 eV, as a mean over polarisations (0.00 along a, 0.00 along b and 0.58 along c). The first transition at that point whose mean Kane energy is 1 eV or more lies 0.71 eV higher.", "Some polarisation reaches 1 per μm at 1.76 eV, and at 1.93 eV all of them do, a spread of 0.17 eV. By axis, it is first reached at 1.84 eV along a, 1.93 eV along b and 1.76 eV along c.", "Up to 9 eV, the mean ε₂, smoothed, has a peak of 12 at 4.2 eV.", "Light of 589 nm lies above the direct gap, so the index there is the real part of a complex one, which we haven't tested and which can change fast with the wavelength. The mean index rises by 0.5337 from 656 to 486 nm, for an Abbe number of 4.4, which doesn't count, since the crystal absorbs at or near those wavelengths.", "Sunlight (AM1.5G) offers 28.7 mA/cm² above the band gap of 1.51 eV, of which a film 500 nm thick on a mirror, with no reflection at its front, absorbs 19.2 by direct transitions. With only the radiative loss of a perfect absorber with that gap, a film's efficiency would be 21.2%.", "Spin–orbit coupling, which is left out, narrows the band gap by 0.06 eV, and may move the onsets by as much."]}, "run_times": {"this_property": ["HSE06 single point with band energies (10 atoms, 48 k-points, bands at 1 k-point): 38 s on 16 vCPUs (AMD EPYC).", "r²SCAN+rVV10 single point with independent-particle optics, 2 runs (10 atoms, 60 k-points): 26 s (1 k-point for the optics, 37 empty bands) and 4.6 min (74 empty bands) on 4 vCPUs (AMD EPYC).", "Together these used 30 vCPU-minutes."]}}